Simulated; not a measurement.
{"formula": "BaGe2P2", "space_group": "P4_2mc", "property": "effective masses", "method": {"name": "r²SCAN without spin–orbit coupling or phonons, as the bare bands' conductivity masses, averaged over each edge's carriers at 300 K", "program": "The DFT code and BoltzTraP2 26.3.1", "known_error": "In our tests against HSE06 with spin–orbit coupling, r²SCAN's mean masses were 8% off for the electrons of 12 semiconductors and 13% off for the holes of nine, which were mostly too light."}, "notes": ["A carrier's mass is the harmonic mean over directions.", "The distance to the next band is the least at one k-point, among the states within 0.1 eV of the edge.", "Coordinates of k are in the reciprocal axes of the conventional cell."], "values": {"electron_mass_mₑ": 0.35, "electron_masses_by_direction_mₑ": {"in the ab plane": 0.3, "along c": 0.54}, "electron_density_of_states_mass_mₑ": 0.89, "effective_density_of_conduction_states_at_300_K_per_cm3": 2.1e+19, "conduction_bottom_at": "near k = (0.3, 0, 0)", "distance_to_the_next_conduction_band_eV": 0.32, "hole_mass_mₑ": 0.38, "hole_masses_by_direction_mₑ": {"in the ab plane": 0.38, "along c": 0.39}, "hole_density_of_states_mass_mₑ": 0.36, "effective_density_of_valence_states_at_300_K_per_cm3": 5.4e+18, "valence_top_at": "Γ", "distance_to_the_next_valence_band_eV": 0.51}, "structure": {"cell": {"a": 7.66, "c": 8.538}, "sites": [["Ba", "2a", 0, 0, 0], ["Ba", "2c", 0, 0.5, 0.0291], ["Ge", "4e", 0.1666, 0.5, 0.6174], ["Ge", "4e", 0.3321, 0.5, 0.369], ["P", "8f", 0.2348, 0.2503, 0.7589]], "relaxed_in": "r²SCAN", "starting_structure": "a measured one from the Crystallography Open Database"}, "ground_state": {"method": "r²SCAN", "program": "dft", "energy_above_hull_meV_per_atom": 0, "magnetic_order": "none"}, "notes_on_the_results": {"notes": ["The remaining notes are on the crystal's structure and ground state.", "At its size, the gap in r²SCAN is typically 20 to 40% too narrow, by our tests, and can be under half the real one."]}, "run_times": {"this_property": ["r²SCAN single point with band energies, 6 runs (20 atoms, 48 k-points): from 22 s (bands at 20 k-points) to 1.7 min (bands at 320 k-points) on 16 vCPUs, summing to 7.2 min.", "r²SCAN single point with band energies (20 atoms, 48 k-points, bands at 1 k-point): 41 s on 4 vCPUs (Intel Xeon).", "BoltzTraP2, band interpolation and Boltzmann transport (20 atoms, 4 bands, 571 irreducible k-points): 7 s on 4 vCPUs (AMD EPYC).", "Together these used 2.0 vCPU-hours."]}}